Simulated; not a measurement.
{"formula": "CsHgF4", "space_group": "C2/c", "property": "magnetic ground state among collinear orders", "method": {"name": "r²SCAN", "program": "dft", "known_error": "On insulators without a U in our tests, it told rightly whether a magnet has a net moment or is an antiferromagnet in 124 of 135, missed measured ordered moments by 0.4 μB on average, and gave an order to 9 of 22 that really have none. Its competing phases and elements may have used any of our builds. Put on one zero, their energies agreed within 0.13 meV per atom in nine of ten, but about one magnetic run in fifty ended in another state."}, "notes": ["The moments are spins alone, and a site's is that within a sphere whose radius is about 0.4 of its atom's shortest bond.", "A label such as F1 counts that element's sites, in the structure's order.", "The values with spin–orbit coupling rest on a further run, with no atom moved and the spins started along c. All the others leave it out."], "caution": "Some of these results are doubtful; see the notes after them.", "structure": {"cell": {"a": 8.493, "b": 10.982, "c": 6.352, "beta": 124.62}, "sites": [["Cs", "4e", 0, 0.1309, 0.25], ["Hg", "4e", 0, 0.597, 0.25], ["F", "8f", 0.1582, 0.2727, 0.7214], ["F", "8f", 0.1713, 0.4676, 0.2358]], "relaxed_in": "r²SCAN", "starting_structure": "a calculated one from the Alexandria database"}, "values": {"magnetic_order": "antiferromagnetic", "kind_of_order_is_decided_in_this_method": true, "net_moment_μB_per_formula_unit": 0.0, "site_moments_μB": {"Hg": [0.33, -0.33], "F1": [0.18, -0.18], "F2": [0.15, -0.15]}, "with_spin_orbit": {"sizes_of_spin_moments_μB": {"Hg": 0.33, "F": 0.16}}, "without_it_on_the_same_k_points": {"sizes_of_spin_moments_μB": {"Hg": 0.33, "F": 0.16}}, "list_of_orders": [{"order": "the ground state's order (spins opposed in none of the Hg–Hg pairs at 3.83 Å and all at 4.91 Å)", "energy_meV_per_magnetic_atom": -5.9}, {"order": "spins opposed in half of the Hg–Hg pairs at 3.83 Å and half at 4.91 Å", "energy_meV_per_magnetic_atom": -5.5}, {"order": "spins opposed in all of the Hg–Hg pairs at 3.83 Å and none at 4.91 Å", "energy_meV_per_magnetic_atom": -5.2}, {"order": "spins opposed in none of the Hg–Hg pairs at 3.83 Å and half at 4.91 Å", "energy_meV_per_magnetic_atom": -3.0}, {"order": "parallel spins", "energy_meV_per_magnetic_atom": 0}]}, "ground_state": {"method": "r²SCAN", "program": "dft", "energy_above_hull_meV_per_atom": 13}, "notes_on_the_results": {"notes": ["By their coarse meshes of k-points, the list's energies can be several meV off.", "The crystal lies 13 meV per atom above another structure of this formula, one from Alexandria in space group C2/c too but with its atoms arranged differently.", "Spins are parallel out to 3.83 Å, and opposed in all of the Hg–Hg pairs at 4.91 Å and in none at 6.35 Å. The spins form alternating (100) layers, 3.5 Å apart.", "This is the lowest state found from 11 collinear starts. The list's distances and energies, per Hg, are from rougher runs with fewer k-points, on the structure relaxed from parallel spins. With the full k-points, and relaxed only where that promised a gain, this state lies 5.9 meV per Hg below parallel spins. Relaxing this order promised next to no gain, so its structure is the one to which the parallel start relaxed. The list leaves out further states, from −2.6 up.", "At its size, the gap in r²SCAN is typically 20 to 40% too narrow, by our tests, and can be under half the real one."]}}